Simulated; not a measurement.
{"fragment": "Ir(CH2CHCH2)3", "formula": "IrC9H15", "covered_by": "CH3C*, 6 in the cell, or 3.7 a nm²", "face": "Ir(111)", "about": "Part of a network of reactions for the thermal atomic layer deposition of Ir on itself. The slab was cut from the crystal at rev-vdW-DF2's lattice (a = 3.859 Å), and is 11.1 Å thick, with its lowest 67% of atoms held. In rev-vdW-DF2's tests of this slab with Cl, CO and an adatom, a finer k-mesh than the energies' moved an energy of adsorption by up to 0.02 eV (1.0%), a wider cell (where the site was the same) by 0.05 eV (2.3%), and more held layers by 0.06 eV (2.9%), where the percentages are of those energies' mean size.", "method": "Plane-wave PAW DFT in our DFT code. rev-vdW-DF2 made the structures and vibrations, from starts that learned potentials proposed, and r²SCAN+rVV10, optB88-vdW and RPBE are single points on those structures. optB88-vdW is close kin to rev-vdW-DF2, so their agreement shows little. RPBE has no dispersion, so it binds large fragments too weakly, to the slab and to each other. A star marks what is adsorbed. Energies are electronic, with no zero-point energy unless they say so. PET-MAD ran with D3 dispersion. The slab is Ir150, with its lowest 100 atoms held, in a cell of 1.61 nm² by 32.5 Å, with a dipole correction. Its k-mesh is 2×2 shifted for structures and 3×3 shifted for energies, which are extrapolated from a Gaussian smearing of 0.2 eV. Each energy had a search for lower electronic states. rev-vdW-DF2's also tested for a magnet, and the other methods have spin only where it found one. In a bond or a structure the slab's atoms are marked (s) and the layer's (l), and z is from the slab's highest atom under the layer alone. Atoms count as bonded within 1.22 times the sum of their covalent radii plus 0.1 Å, and hollows of different stacking aren't told apart. Wavenumbers are with the slab held still, so by the reduced mass the stretch of a bond to one of its atoms is too low, by up to about half where that atom is much the lighter. The layer is held still too, so the stretch of a heavy atom's bond to one of its light atoms can be several times too low. The layer's copies are spectators, and whatever the equation names is added to them. Every structure has that same count, which stay whole on the slab but are arranged anew, and its energy is taken against the layer alone, as its own search arranged it, which needn't be the lowest way. What is added can squeeze the spectators into the rest of a small cell, which can cost more than on a wide face at this coverage. Only a metal atom that is added, bare or in a complex, may bond to spectators, and not if one of its ligands is their like. Any other bond to one counts as another species, and so as another step. Whether such a layer would form, or last at a process's temperature, isn't tested here.", "the_layer_alone_in_rev-vdW-DF2": {"copies_by_their_bonds": {"C to 3 Ir": 6}}, "known_errors": ["Against 9 binding energies of H, O and small molecules on Ru, Rh and Ir, derived from measurements, the mean absolute error was 0.33 eV (29% of the mean size) in rev-vdW-DF2, 0.49 (43%) in r²SCAN+rVV10, 0.33 (29%) in optB88-vdW and 0.29 (25%) in RPBE. In rev-vdW-DF2, all of them were too strong. RPBE's error is mostly that of NH₃ and two alkanes, which it binds too weakly or not at all. In rev-vdW-DF2, 7 differences between them of over 0.2 eV (0.61 on average) were 25% off, and 100% had the right sign. So rev-vdW-DF2 missed our pass mark (0.2 eV and 25%, with differences under 50% off and 85% right in sign). Trends between faces are barely tested. No measured case had a halogen, a precursor or a large ligand, or was on Mo or a compound.", "In all 26 whole reactions that were checked against tabulated enthalpies (of metal halides, carbonyls and RuO₄), all four methods put the way from the gaseous precursor to the film too far uphill, by a mean 1.6 to 1.9 eV a molecule (47% to 57% of the mean size). Their spread doesn't show this error, and how it's shared among the steps is unknown.", "That check is of clean faces. Among spectators only two values were checked, water's binding among O on Ru and CO's barrier to burning among O on Rh (with 0.44 of a layer, against the measured 0.5), and the mean absolute error was 0.18 eV (20% of the mean size) in rev-vdW-DF2, 0.33 (37%) in r²SCAN+rVV10, 0.18 (21%) in optB88-vdW and 0.27 (30%) in RPBE. These are too few for a pass.", "A lower arrangement may exist. A fragment that is no step's reactant has seldom had such a start.", "Of 161 random states and tops on covered faces, a search twice as long from another seed found one lower by over 0.1 eV for 29 (18%), by 1.12 eV at most, and only a higher one for 25. It found one for 1 of the 2 that had none.", "In 14 random cases with no spin in the narrower cells, VASP's r²SCAN+rVV10 gave the saddles' heights over their two ends within 0.008 eV of this program's on average (1.0% of their mean size), and 0.04 eV at worst."], "search": "The learned potential PET-MAD relaxed 56 starts, and then 32 changes to the lowest. The starts brought the free molecule down onto the layer or into a hole in it, or took its poses from the clean face, so a lower form may lie behind a barrier. Another learned potential relaxed the lowest again. DFT relaxed 5 of the proposed structures.", "reaction": "Ir(CH2CHCH2)3(g) → Ir(CH2CHCH2)3*", "its_energy_eV": {"covered": {"rev-vdW-DF2": -0.75, "r²SCAN+rVV10": -1.02, "optB88-vdW": -0.9, "RPBE": 0.98, "range": "2.00 eV, 219% of their mean size (0.27 eV without RPBE)", "signs": "differ, but only by RPBE's"}, "clean": {"rev-vdW-DF2": -1.47, "r²SCAN+rVV10": -1.8, "optB88-vdW": -1.54, "RPBE": 0.05}}, "rise_from_the_clean_face_eV": {"rev-vdW-DF2": 0.72, "r²SCAN+rVV10": 0.79, "optB88-vdW": 0.64, "RPBE": 0.93, "range": "0.29 eV, 38% of their mean size (0.15 eV without RPBE)", "signs": "agree"}, "in_rev-vdW-DF2": {"bonded": "C to 1 Ir (×2)", "bonded_on_the_clean_face": "C to 1 Ir (×2)", "bonds_to_the_slab_Å": {"C18–Ir(s)": [2.15], "C23–Ir(s)": [2.21]}, "own_bonds_Å": {"Ir1–C2": 2.15, "Ir1–C5": 2.13, "C2–C5": 1.43, "Ir1–C7": 2.16, "C5–C7": 1.43, "Ir1–C10": 2.15, "Ir1–C13": 2.13, "C10–C13": 1.44, "Ir1–C15": 2.18, "C13–C15": 1.42, "Ir1–C21": 2.18, "C18–C21": 1.48, "C21–C23": 1.48}, "bader_charge_e": -0.01, "bader_charges_e": {"Ir1": 0.56, "C2": -0.09, "C5": -0.09, "C7": -0.16, "C10": -0.1, "C13": -0.09, "C15": -0.08, "C18": -0.09, "C21": -0.13, "C23": -0.17}, "work_function_eV": {"the_layer_alone": 4.35, "with_it": 3.79}, "wavenumbers_cm-1": "27 29 50 68 79 93 113 158 166 194 207 217 348 363 367 382 392 394 409 429 460 548 565 598 713 738 770 783 787 790 857 887 899 909 912 925 929 938 947 948 967 988 998 1006 1025 1107 1149 1156 1163 1195 1202 1276 1359 1370 1391 1408 1436 1445 1453 1461 2622 2941 2947 2990 3001 3009 3010 3025 3030 3059 3063 3072 3085 3090 3111", "to_the_nearest_spectators_Å": ["H8–H(l) 2.46", "H24–H(l) 2.46", "H22–H(l) 2.61"], "structure_Å": "Ir1 0.00 0.00 4.48; C2 1.23 0.29 6.22; H3 1.37 1.37 6.35; H4 0.99 -0.25 7.15; C5 1.96 -0.40 5.20; H6 2.24 -1.45 5.30; C7 2.07 0.32 3.96; H8 2.25 1.40 3.99; H9 2.47 -0.18 3.07; C10 -1.21 -1.36 5.62; H11 -1.28 -2.38 5.23; H12 -0.97 -1.31 6.69; C13 -2.03 -0.35 5.03; H14 -2.71 -0.57 4.20; C15 -1.72 0.99 5.39; H16 -2.17 1.81 4.82; H17 -1.43 1.23 6.42; C18 -1.77 1.37 2.15; H19 -2.69 0.88 2.51; H20 -1.73 2.40 2.51; C21 -0.54 0.60 2.46; H22 0.39 1.13 2.12; C23 -0.56 -0.85 2.17; H24 0.34 -1.44 2.42; H25 -1.49 -1.37 2.45; Ir(s) -1.93 1.44 0.01; Ir(s) -0.54 -0.98 -0.03; H(l) 4.09 2.78 3.11; H(l) 2.20 -2.88 3.14; H(l) 0.72 3.52 3.12"}, "notes": ["Ir(CH2CHCH2)3* is bound differently on the clean face (C to 1 Ir (×2)), so the two faces' values are of unlike states."], "run_times": ["a search for a fragment's layers with the learned potential PET-MAD (250 atoms): 7,870 s on 16 vCPUs (Intel Xeon).", "anneals by molecular dynamics, and relaxations with a learned potential, and not DFT (180 atoms): 80 s on one shared H100.", "relaxations with a learned potential, and not DFT, 2 runs (180 to 205 atoms): 1 to 2 s each on one shared H100.", "rev-vdW-DF2 relaxation of a slab in our DFT code, 9 runs (180 to 205 atoms): 230 to 2,115 s each on 16 vCPUs (AMD EPYC, Intel Xeon).", "a run of our DFT code that needed more memory, 2 runs (180 atoms): 460 to 692 s each on 16 vCPUs (AMD EPYC, Intel Xeon).", "rev-vdW-DF2 single point on a slab in our DFT code, with a search for lower electronic states, 3 runs (180 to 205 atoms): 911 to 1,374 s each on 32 vCPUs (AMD EPYC, Intel Xeon).", "a search for a fragment's poses with the learned potential PET-MAD (175 atoms): 2,022 s on 16 vCPUs (AMD EPYC).", "a search for a fragment's poses among spectators with the learned potential PET-MAD (205 atoms): 700 s on 16 vCPUs (Intel Xeon).", "r²SCAN+rVV10 single point on a slab in our DFT code, with a search for lower electronic states (180 atoms): 770 s on 16 vCPUs (AMD EPYC).", "optB88-vdW single point on a slab in our DFT code, with a search for lower electronic states (180 atoms): 313 s on 16 vCPUs (AMD EPYC).", "RPBE single point on a slab in our DFT code, with a search for lower electronic states (180 atoms): 235 s on 16 vCPUs (AMD EPYC).", "rev-vdW-DF2 single point on a slab in our DFT code, with a search for lower electronic states (180 atoms): 292 s on 16 vCPUs (Intel Xeon).", "rev-vdW-DF2 force constants of an adsorbate by finite differences in our DFT code, 5 runs (205 atoms): 1,845 to 6,363 s each on 16 vCPUs (AMD EPYC, Intel Xeon).", "r²SCAN+rVV10 single point on a slab in our DFT code, with a search for lower electronic states (205 atoms): 465 s on 32 vCPUs (AMD EPYC).", "optB88-vdW single point on a slab in our DFT code, with a search for lower electronic states (205 atoms): 135 s on 32 vCPUs (AMD EPYC).", "RPBE single point on a slab in our DFT code, with a search for lower electronic states (205 atoms): 116 s on 32 vCPUs (AMD EPYC)."]}